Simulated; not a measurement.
{"material": "amorphous Al₀.₈Hf₀.₂O₁.₆ on Si", "family": "amorphous insulators on silicon, germanium and other cubic channels", "design": {"channel": "Si", "host": "Al", "guest": "Hf", "share": 0.2, "nitrogen": 0}, "what": "one periodic stack of amorphous Al₀.₈Hf₀.₂O₁.₆ and Si(001), with two interfaces", "formula": "Al40Hf10O96Si88", "method": "A stack is periodic, with two abrupt interfaces on Si(001), and has no native oxide, interlayer, hydrogen or fixed charge. The insulator has just enough extra anions to take the electrons of the faces' cut bonds. The insulator was melted and quenched between the faces by the learned potential PET-MAD, with every mass set to 25 u, under restraints that keep the channel whole, its back bonds free of anions, the anions apart and the film unpolarised. Then r²SCAN relaxed it for up to about eight steps at one k-point, with the channel's inner planes held, and lined up the two sides by the potentials at their atoms. The insulator's edges are medians over 6 cells of the glass alone, which PET-MAD quenched and r²SCAN relaxed. They are from PBE0 with 1/ε∞ of exact exchange, in one snapshot of PET-MAD's zero-point and 300 K vibrations. The channel's edges are HSE06's at r²SCAN's lattice, with the valence edge raised as spin–orbit coupling raises r²SCAN's. The code is our DFT code, but for the channel's lattice and spin–orbit shift and the glass's ε∞, which are VASP's.", "check_against_measurements": {"summary": "This method failed its check, against internal photoemission from one group on 12 channels and photoemission from seven groups on silicon. Between channels, a change in the insulator's conduction edge over the channel's valence edge was 0.68 eV off (root mean square), where 0.5 was allowed and predicting no change gives 0.70. A change of insulator was 0.69 eV off for electrons, against 0.64, and 0.87 for holes, against 0.92. Without silica, both were about twice as far off as predicting no change. Against internal photoemission, the conduction edges of insulators other than silica lay 0.5 eV too low on silicon, on average, and 0.5 eV too high on germanium. Barriers for holes were 0.7 eV too high on average, and Al₂O₃'s and HfO₂'s on silicon 0.9 to 2.3 eV too high. Nine of the alloy channels weren't compared, SiGe among them. The channel's gap, which the barrier for electrons subtracts, is unchecked, as are the density, the permittivity and the bonds.", "properties": {}}, "caveats": ["The potential feels no long-range field, and it sets where the ions near the interface end up, and so the interface's dipole. Melting eight pairs again in r²SCAN moved their mean barriers by up to 0.7 eV, and the standard errors leave that out.", "A stack has a gap if r²SCAN gives it over 0.3 eV at its one k-point. The others are averaged in, and the mean is unsound if they are the majority.", "By our own rule, a cell is partly crystallised if its cations' strongest Bragg peak is over half a perfect crystal's. Glassy ones have 0.15 to 0.4 of it, and some lie between.", "The hybrid's gaps of these glasses can miss those of real films by about 2 eV either way. Silica's is 9.9 eV against a measured 8.9 (Afanas'ev and Stesmans, 2000)."], "why_null": "On silicon, melts by this potential put the conduction edges of Al₂O₃, AlN and ZrO₂ 0.9 to 1.7 eV below those from internal photoemission, so such melts' barriers are left null where the cations are mostly Al or mostly Zr.", "against_photoemission": "This very pair wasn't compared. In the check's Al₂O₃ on Si, the insulator's conduction edge over the channel's valence edge is 1.37 eV below the median of 4 series of measurements (whose values span 0.6 eV), and the barrier for holes is 1.87 eV above the median of 6 series of measurements (whose values span 1.0 eV). This design may miss by another amount.", "this_stack": {"electron_barrier_ev": null, "hole_barrier_ev": null, "r2scan_gap_at_one_k_point_ev": 1.08}, "mean_of_all_stacks": {"electron_barrier_ev": null, "hole_barrier_ev": null, "percent_with_a_gap": 100.0}, "partly_crystallised": false, "strongest_bragg_peak_of_the_cations": 0.237, "mean_atom_of_the_channel_faces": {"bonds_to_insulator_anions": 2.0, "bonds_to_insulator_cations": 0.062, "bonds_along_the_face": 0.0, "share_with_under_four_bonds": 0.0}, "largest_force_left_ev_angstrom": 0.051, "quench_ps": 13.8, "structure_from_learned_potential": {"lattice_angstrom": [[10.88, 0.0, 0.0], [0.0, 10.88, 0.0], [0.0, 0.0, 30.551]], "sites_fractional": [["Si", 0.0178, 0.0211, 0.4483], ["Si", 0.2444, 0.2081, 0.449], ["Si", 0.0316, 0.5139, 0.4462], ["Si", 0.2318, 0.7317, 0.4545], ["Si", 0.516, 0.0061, 0.44], ["Si", 0.7092, 0.2304, 0.4461], ["Si", 0.5113, 0.5249, 0.4465], ["Si", 0.7313, 0.7161, 0.4483], ["Si", 0.1408, 0.3688, 0.4049], ["Si", 0.3738, 0.1142, 0.397], ["Si", 0.1234, 0.8722, 0.4056], ["Si", 0.3723, 0.6344, 0.4032], ["Si", 0.6144, 0.3776, 0.4012], ["Si", 0.8733, 0.1314, 0.4052], ["Si", 0.6323, 0.8631, 0.4014], ["Si", 0.8779, 0.6154, 0.4034], ["Si", 0.0023, 0.253, 0.3591], ["Si", 0.2439, 0.9912, 0.356], ["Si", 0.9982, 0.7489, 0.3586], ["Si", 0.254, 0.5006, 0.358], ["Si", 0.4959, 0.2499, 0.3556], ["Si", 0.7536, 0.0002, 0.3582], ["Si", 0.4988, 0.7506, 0.3564], ["Si", 0.7494, 0.4963, 0.3573], ["Si", 0.125, 0.125, 0.3116], ["Si", 0.375, 0.375, 0.3116], ["Si", 0.125, 0.625, 0.3116], ["Si", 0.375, 0.875, 0.3116], ["Si", 0.625, 0.125, 0.3116], ["Si", 0.875, 0.375, 0.3116], ["Si", 0.625, 0.625, 0.3116], ["Si", 0.875, 0.875, 0.3116], ["Si", 0.0, 0.0, 0.2671], ["Si", 0.25, 0.25, 0.2671], ["Si", 0.0, 0.5, 0.2671], ["Si", 0.25, 0.75, 0.2671], ["Si", 0.5, 0.0, 0.2671], ["Si", 0.75, 0.25, 0.2671], ["Si", 0.5, 0.5, 0.2671], ["Si", 0.75, 0.75, 0.2671], ["Si", 0.125, 0.375, 0.2226], ["Si", 0.375, 0.125, 0.2226], ["Si", 0.125, 0.875, 0.2226], ["Si", 0.375, 0.625, 0.2226], ["Si", 0.625, 0.375, 0.2226], ["Si", 0.875, 0.125, 0.2226], ["Si", 0.625, 0.875, 0.2226], ["Si", 0.875, 0.625, 0.2226], ["Si", 0.0, 0.25, 0.1781], ["Si", 0.25, 0.0, 0.1781], ["Si", 0.0, 0.75, 0.1781], ["Si", 0.25, 0.5, 0.1781], ["Si", 0.5, 0.25, 0.1781], ["Si", 0.75, 0.0, 0.1781], ["Si", 0.5, 0.75, 0.1781], ["Si", 0.75, 0.5, 0.1781], ["Si", 0.125, 0.125, 0.1335], ["Si", 0.375, 0.375, 0.1335], ["Si", 0.125, 0.625, 0.1335], ["Si", 0.375, 0.875, 0.1335], ["Si", 0.625, 0.125, 0.1335], ["Si", 0.875, 0.375, 0.1335], ["Si", 0.625, 0.625, 0.1335], ["Si", 0.875, 0.875, 0.1335], ["Si", 0.9928, 0.0066, 0.0872], ["Si", 0.2448, 0.2556, 0.0896], ["Si", 0.9961, 0.5028, 0.0872], ["Si", 0.251, 0.7517, 0.0888], ["Si", 0.4963, 0.0018, 0.0901], ["Si", 0.7569, 0.2493, 0.0891], ["Si", 0.492, 0.5072, 0.0903], ["Si", 0.7504, 0.7547, 0.0882], ["Si", 0.1248, 0.3797, 0.0424], ["Si", 0.3701, 0.1292, 0.048], ["Si", 0.1268, 0.8828, 0.0468], ["Si", 0.3731, 0.6292, 0.0415], ["Si", 0.6253, 0.3812, 0.0524], ["Si", 0.8765, 0.1356, 0.0371], ["Si", 0.628, 0.8879, 0.0454], ["Si", 0.8773, 0.6358, 0.0415], ["Si", 0.034, 0.2391, 0.9922], ["Si", 0.2318, 0.0244, 0.0023], ["Si", 0.0304, 0.7457, 0.9994], ["Si", 0.2259, 0.5226, 0.9974], ["Si", 0.5102, 0.2485, 0.0102], ["Si", 0.7142, 0.0395, 0.9974], ["Si", 0.5189, 0.7491, 0.0027], ["Si", 0.723, 0.5204, 0.0068], ["O", 0.2798, 0.7736, 0.5024], ["Al", 0.2429, 0.8392, 0.6557], ["Al", 0.3332, 0.3205, 0.6695], ["O", 0.2519, 0.3995, 0.7904], ["Al", 0.0722, 0.4689, 0.5389], ["O", 0.5338, 0.6832, 0.6469], ["O", 0.0219, 0.3047, 0.7611], ["O", 0.1485, 0.9857, 0.6475], ["O", 0.3676, 0.623, 0.7544], ["O", 0.2208, 0.7515, 0.7924], ["O", 0.7948, 0.853, 0.7819], ["O", 0.2321, 0.4157, 0.5486], ["O", 0.4899, 0.0238, 0.892], ["Hf", 0.6647, 0.77, 0.8372], ["Al", 0.9942, 0.5773, 0.7503], ["O", 0.5703, 0.8054, 0.7781], ["Hf", 0.1084, 0.7697, 0.8972], ["O", 0.3585, 0.9659, 0.8005], ["Al", 0.0692, 0.343, 0.7052], ["O", 0.9916, 0.4473, 0.4915], ["O", 0.7883, 0.7687, 0.4932], ["O", 0.7144, 0.0227, 0.7192], ["Al", 0.8227, 0.9456, 0.6076], ["O", 0.1818, 0.149, 0.7875], ["O", 0.3248, 0.2093, 0.4948], ["O", 0.2771, 0.6665, 0.6586], ["O", 0.7379, 0.0043, 0.9473], ["O", 0.4009, 0.2318, 0.8025], ["Al", 0.797, 0.168, 0.7104], ["O", 0.2043, 0.8046, 0.5963], ["Al", 0.0956, 0.3795, 0.8056], ["O", 0.9132, 0.0899, 0.6164], ["O", 0.2551, 0.2058, 0.6149], ["O", 0.2903, 0.962, 0.9597], ["O", 0.0013, 0.7363, 0.7337], ["O", 0.535, 0.8731, 0.7], ["O", 0.9007, 0.9009, 0.66], ["Al", 0.1232, 0.8247, 0.7552], ["Al", 0.4616, 0.4924, 0.7469], ["Al", 0.8728, 0.6175, 0.8709], ["O", 0.7653, 0.6099, 0.821], ["Al", 0.1814, 0.3325, 0.5946], ["O", 0.382, 0.6149, 0.572], ["Al", 0.0008, 0.0297, 0.6621], ["O", 0.7041, 0.2043, 0.6638], ["O", 0.1202, 0.6279, 0.9902], ["Al", 0.0517, 0.7402, 0.591], ["O", 0.604, 0.5416, 0.7272], ["O", 0.3775, 0.942, 0.6439], ["O", 0.282, 0.7149, 0.9102], ["O", 0.87, 0.4553, 0.8898], ["O", 0.7426, 0.9245, 0.8617], ["Al", 0.2958, 0.2585, 0.758], ["Al", 0.6844, 0.8607, 0.7358], ["Al", 0.4029, 0.5982, 0.6281], ["O", 0.5234, 0.4485, 0.7985], ["O", 0.4906, 0.539, 0.9163], ["O", 0.0767, 0.5446, 0.7986], ["O", 0.3938, 0.3637, 0.7234], ["O", 0.4384, 0.476, 0.4887], ["O", 0.4642, 0.2148, 0.6561], ["Al", 0.3902, 0.4725, 0.5423], ["Al", 0.8622, 0.8791, 0.5226], ["O", 0.3018, 0.9967, 0.5585], ["O", 0.8826, 0.1107, 0.7947], ["O", 0.4881, 0.7995, 0.9547], ["Al", 0.5197, 0.8449, 0.6379], ["Al", 0.9122, 0.7561, 0.6845], ["O", 0.7532, 0.7348, 0.6959], ["O", 0.1292, 0.1251, 0.9851], ["O", 0.6249, 0.6391, 0.9898], ["O", 0.1289, 0.6222, 0.4628], ["Al", 0.4742, 0.0927, 0.7967], ["O", 0.43, 0.4459, 0.6442], ["O", 0.3663, 0.33, 0.8813], ["O", 0.6444, 0.9559, 0.6253], ["O", 0.0662, 0.3302, 0.8594], ["O", 0.5068, 0.3673, 0.5654], ["O", 0.4695, 0.0926, 0.7386], ["O", 0.0204, 0.8115, 0.9513], ["Hf", 0.8819, 0.2706, 0.6121], ["Al", 0.3991, 0.6359, 0.8825], ["Al", 0.7668, 0.3304, 0.8848], ["O", 0.9555, 0.7759, 0.855], ["Hf", 0.7155, 0.4666, 0.7787], ["O", 0.6171, 0.1124, 0.4524], ["O", 0.6066, 0.1445, 0.9928], ["Al", 0.3917, 0.4024, 0.9288], ["O", 0.8531, 0.5186, 0.7421], ["Hf", 0.5882, 0.344, 0.6298], ["O", 0.0249, 0.6868, 0.6485], ["Hf", 0.8984, 0.9391, 0.8261], ["O", 0.6242, 0.1085, 0.8201], ["O", 0.7532, 0.343, 0.8269], ["O", 0.0664, 0.9529, 0.7832], ["O", 0.0205, 0.2902, 0.9391], ["O", 0.0559, 0.601, 0.5672], ["Al", 0.6123, 0.2632, 0.5391], ["O", 0.2219, 0.9089, 0.8702], ["O", 0.8458, 0.1842, 0.8841], ["O", 0.5328, 0.1174, 0.5496], ["O", 0.718, 0.2834, 0.5835], ["O", 0.6341, 0.2633, 0.9039], ["Al", 0.3937, 0.3808, 0.8298], ["O", 0.3325, 0.5502, 0.8418], ["Al", 0.0291, 0.4339, 0.9046], ["O", 0.9464, 0.3134, 0.6692], ["O", 0.9608, 0.1057, 0.7112], ["O", 0.4891, 0.8472, 0.5758], ["Al", 0.1435, 0.5715, 0.6606], ["O", 0.6948, 0.4822, 0.6457], ["Hf", 0.5556, 0.0707, 0.6848], ["O", 0.2081, 0.2541, 0.7055], ["Al", 0.3302, 0.813, 0.5548], ["O", 0.092, 0.5079, 0.7107], ["Al", 0.6556, 0.608, 0.6782], ["O", 0.71, 0.2837, 0.4957], ["O", 0.4947, 0.7585, 0.8645], ["Al", 0.1936, 0.0122, 0.8244], ["O", 0.6231, 0.6179, 0.4621], ["O", 0.7308, 0.4711, 0.9567], ["Al", 0.2467, 0.5859, 0.7951], ["Al", 0.5931, 0.971, 0.5654], ["O", 0.2396, 0.8518, 0.7155], ["O", 0.4443, 0.3302, 0.9745], ["Al", 0.3883, 0.0815, 0.5201], ["O", 0.1914, 0.4232, 0.6426], ["O", 0.7319, 0.676, 0.8971], ["Al", 0.2714, 0.0463, 0.6126], ["O", 0.1261, 0.12, 0.4612], ["O", 0.4545, 0.9678, 0.4869], ["Hf", 0.3823, 0.8912, 0.9102], ["Hf", 0.658, 0.0863, 0.8944], ["Al", 0.7459, 0.1989, 0.8002], ["O", 0.7381, 0.273, 0.7491], ["O", 0.2491, 0.4661, 0.9487], ["Al", 0.6397, 0.5881, 0.9322], ["O", 0.9269, 0.8389, 0.5763], ["O", 0.0399, 0.5929, 0.8944], ["O", 0.7505, 0.9654, 0.5534], ["O", 0.0515, 0.0588, 0.8583], ["Hf", 0.3911, 0.8182, 0.7589], ["Al", 0.0046, 0.1916, 0.8848], ["O", 0.9636, 0.9661, 0.4934], ["O", 0.0235, 0.3388, 0.5772], ["Al", 0.0271, 0.1319, 0.7658]]}, "structure_after_r2scan": {"lattice_angstrom": [[10.88, 0.0, 0.0], [0.0, 10.88, 0.0], [0.0, 0.0, 30.551]], "sites_fractional": [["Si", 0.0186, 0.0199, 0.4463], ["Si", 0.2451, 0.2056, 0.4468], ["Si", 0.0324, 0.511, 0.4448], ["Si", 0.2302, 0.7301, 0.4516], ["Si", 0.517, 0.003, 0.4382], ["Si", 0.7094, 0.2279, 0.4432], ["Si", 0.5108, 0.5211, 0.4443], ["Si", 0.7309, 0.711, 0.446], ["Si", 0.1424, 0.3673, 0.4042], ["Si", 0.3744, 0.1115, 0.396], ["Si", 0.1227, 0.8709, 0.4044], ["Si", 0.3723, 0.6329, 0.4024], ["Si", 0.6142, 0.3752, 0.3997], ["Si", 0.8741, 0.1305, 0.4042], ["Si", 0.6333, 0.8604, 0.4006], ["Si", 0.8784, 0.6119, 0.4024], ["Si", 0.0028, 0.2525, 0.3583], ["Si", 0.2431, 0.9902, 0.3551], ["Si", 0.9973, 0.7476, 0.3578], ["Si", 0.2539, 0.5, 0.3572], ["Si", 0.4952, 0.2482, 0.3548], ["Si", 0.753, 0.9997, 0.3577], ["Si", 0.4984, 0.7499, 0.3557], ["Si", 0.7486, 0.4953, 0.3563], ["Si", 0.125, 0.125, 0.3116], ["Si", 0.375, 0.375, 0.3116], ["Si", 0.125, 0.625, 0.3116], ["Si", 0.375, 0.875, 0.3116], ["Si", 0.625, 0.125, 0.3116], ["Si", 0.875, 0.375, 0.3116], ["Si", 0.625, 0.625, 0.3116], ["Si", 0.875, 0.875, 0.3116], ["Si", 0.0, 0.0, 0.2671], ["Si", 0.25, 0.25, 0.2671], ["Si", 0.0, 0.5, 0.2671], ["Si", 0.25, 0.75, 0.2671], ["Si", 0.5, 0.0, 0.2671], ["Si", 0.75, 0.25, 0.2671], ["Si", 0.5, 0.5, 0.2671], ["Si", 0.75, 0.75, 0.2671], ["Si", 0.125, 0.375, 0.2226], ["Si", 0.375, 0.125, 0.2226], ["Si", 0.125, 0.875, 0.2226], ["Si", 0.375, 0.625, 0.2226], ["Si", 0.625, 0.375, 0.2226], ["Si", 0.875, 0.125, 0.2226], ["Si", 0.625, 0.875, 0.2226], ["Si", 0.875, 0.625, 0.2226], ["Si", 0.0, 0.25, 0.1781], ["Si", 0.25, 0.0, 0.1781], ["Si", 0.0, 0.75, 0.1781], ["Si", 0.25, 0.5, 0.1781], ["Si", 0.5, 0.25, 0.1781], ["Si", 0.75, 0.0, 0.1781], ["Si", 0.5, 0.75, 0.1781], ["Si", 0.75, 0.5, 0.1781], ["Si", 0.125, 0.125, 0.1335], ["Si", 0.375, 0.375, 0.1335], ["Si", 0.125, 0.625, 0.1335], ["Si", 0.375, 0.875, 0.1335], ["Si", 0.625, 0.125, 0.1335], ["Si", 0.875, 0.375, 0.1335], ["Si", 0.625, 0.625, 0.1335], ["Si", 0.875, 0.875, 0.1335], ["Si", 0.9951, 0.0045, 0.0867], ["Si", 0.2464, 0.2532, 0.089], ["Si", 0.9976, 0.5009, 0.0869], ["Si", 0.2511, 0.7513, 0.0885], ["Si", 0.4973, 0.9999, 0.0896], ["Si", 0.7576, 0.2483, 0.0888], ["Si", 0.494, 0.5052, 0.0902], ["Si", 0.7509, 0.7532, 0.0879], ["Si", 0.1255, 0.3775, 0.0413], ["Si", 0.371, 0.1264, 0.0468], ["Si", 0.1275, 0.8805, 0.0451], ["Si", 0.3736, 0.6273, 0.0417], ["Si", 0.6253, 0.3781, 0.0515], ["Si", 0.8763, 0.1315, 0.0364], ["Si", 0.6269, 0.8834, 0.044], ["Si", 0.8782, 0.6334, 0.041], ["Si", 0.0331, 0.2347, 0.9918], ["Si", 0.2324, 0.0228, 0.0007], ["Si", 0.0322, 0.74, 0.9984], ["Si", 0.2297, 0.5201, 0.9971], ["Si", 0.5145, 0.2423, 0.009], ["Si", 0.7157, 0.0324, 0.9966], ["Si", 0.5178, 0.7435, 0.0013], ["Si", 0.7244, 0.5175, 0.0064], ["O", 0.2771, 0.7747, 0.4997], ["Al", 0.2412, 0.8263, 0.6529], ["Al", 0.3316, 0.3049, 0.6675], ["O", 0.2495, 0.3877, 0.7886], ["Al", 0.0685, 0.457, 0.5382], ["O", 0.5304, 0.6747, 0.6444], ["O", 0.0204, 0.294, 0.7588], ["O", 0.1476, 0.9738, 0.6449], ["O", 0.3644, 0.6097, 0.7517], ["O", 0.2192, 0.7393, 0.7902], ["O", 0.7942, 0.8448, 0.7788], ["O", 0.2279, 0.4027, 0.5473], ["O", 0.4892, 0.0073, 0.8868], ["Hf", 0.6612, 0.7609, 0.8347], ["Al", 0.9905, 0.5672, 0.7481], ["O", 0.5692, 0.7954, 0.774], ["Hf", 0.105, 0.7557, 0.8958], ["O", 0.3542, 0.955, 0.798], ["Al", 0.0676, 0.3321, 0.7028], ["O", 0.9911, 0.4436, 0.49], ["O", 0.7896, 0.7637, 0.4907], ["O", 0.7222, 0.0201, 0.716], ["Al", 0.8218, 0.9363, 0.6045], ["O", 0.1795, 0.1384, 0.7858], ["O", 0.3267, 0.2072, 0.4926], ["O", 0.2737, 0.6546, 0.6551], ["O", 0.7358, 0.9947, 0.9458], ["O", 0.3985, 0.2199, 0.8012], ["Al", 0.8098, 0.1729, 0.7046], ["O", 0.2039, 0.7968, 0.5926], ["Al", 0.0932, 0.3674, 0.8037], ["O", 0.9129, 0.081, 0.6141], ["O", 0.2556, 0.1971, 0.6153], ["O", 0.2906, 0.9613, 0.9572], ["O", 0.9998, 0.7262, 0.7314], ["O", 0.5417, 0.8694, 0.696], ["O", 0.8985, 0.8902, 0.6569], ["Al", 0.1224, 0.8134, 0.7528], ["Al", 0.4586, 0.4793, 0.744], ["Al", 0.8674, 0.6085, 0.8682], ["O", 0.7595, 0.6002, 0.8181], ["Al", 0.1775, 0.3207, 0.5935], ["O", 0.3818, 0.5982, 0.5697], ["Al", 0.0002, 0.017, 0.6596], ["O", 0.7097, 0.1988, 0.6584], ["O", 0.124, 0.6247, 0.987], ["Al", 0.0518, 0.7311, 0.5881], ["O", 0.6, 0.53, 0.7239], ["O", 0.3747, 0.9278, 0.641], ["O", 0.2802, 0.7046, 0.9072], ["O", 0.8584, 0.445, 0.8849], ["O", 0.7411, 0.9144, 0.8591], ["Al", 0.2937, 0.2462, 0.7566], ["Al", 0.6856, 0.8548, 0.7327], ["Al", 0.4009, 0.5866, 0.6252], ["O", 0.52, 0.4356, 0.7956], ["O", 0.4954, 0.529, 0.9125], ["O", 0.0753, 0.5329, 0.7957], ["O", 0.3916, 0.3493, 0.7213], ["O", 0.436, 0.4691, 0.486], ["O", 0.467, 0.2037, 0.6543], ["Al", 0.3864, 0.4609, 0.5393], ["Al", 0.8641, 0.8739, 0.5197], ["O", 0.3012, 0.9953, 0.5567], ["O", 0.8819, 0.1002, 0.7921], ["O", 0.4843, 0.7895, 0.9524], ["Al", 0.5197, 0.8372, 0.6349], ["Al", 0.9108, 0.7464, 0.682], ["O", 0.7519, 0.7243, 0.6929], ["O", 0.1304, 0.1231, 0.9819], ["O", 0.6237, 0.6332, 0.9878], ["O", 0.1273, 0.6212, 0.4614], ["Al", 0.4723, 0.081, 0.7951], ["O", 0.4249, 0.4335, 0.6421], ["O", 0.3614, 0.3233, 0.8799], ["O", 0.6461, 0.9463, 0.6217], ["O", 0.0583, 0.3201, 0.8573], ["O", 0.5044, 0.3577, 0.5624], ["O", 0.4715, 0.0821, 0.737], ["O", 0.0189, 0.8031, 0.9493], ["Hf", 0.873, 0.2596, 0.6114], ["Al", 0.3987, 0.6251, 0.8804], ["Al", 0.7605, 0.3161, 0.8798], ["O", 0.9532, 0.764, 0.8521], ["Hf", 0.7113, 0.4554, 0.7756], ["O", 0.6173, 0.1099, 0.4509], ["O", 0.6095, 0.1382, 0.9906], ["Al", 0.3956, 0.3939, 0.9274], ["O", 0.8491, 0.5098, 0.7398], ["Hf", 0.5837, 0.3352, 0.6261], ["O", 0.0254, 0.6813, 0.6463], ["Hf", 0.8964, 0.9289, 0.8238], ["O", 0.624, 0.0946, 0.8159], ["O", 0.7491, 0.3281, 0.8223], ["O", 0.067, 0.9406, 0.7816], ["O", 0.0138, 0.2833, 0.9374], ["O", 0.0557, 0.5862, 0.5686], ["Al", 0.6124, 0.258, 0.5355], ["O", 0.2173, 0.8976, 0.8681], ["O", 0.8422, 0.1723, 0.8814], ["O", 0.5343, 0.1123, 0.5476], ["O", 0.717, 0.2761, 0.5798], ["O", 0.6282, 0.2504, 0.8993], ["Al", 0.3916, 0.3697, 0.8282], ["O", 0.3322, 0.5402, 0.8392], ["Al", 0.0138, 0.4218, 0.902], ["O", 0.9331, 0.2933, 0.6718], ["O", 0.9661, 0.0904, 0.7093], ["O", 0.4867, 0.8422, 0.5726], ["Al", 0.1392, 0.561, 0.6575], ["O", 0.6909, 0.4732, 0.6424], ["Hf", 0.5634, 0.0633, 0.6841], ["O", 0.2055, 0.2421, 0.704], ["Al", 0.3267, 0.8191, 0.5512], ["O", 0.0849, 0.4977, 0.7076], ["Al", 0.653, 0.5986, 0.6755], ["O", 0.7102, 0.2834, 0.4927], ["O", 0.4912, 0.7471, 0.8599], ["Al", 0.1893, 0.0012, 0.8229], ["O", 0.6222, 0.6139, 0.4603], ["O", 0.7371, 0.4684, 0.9561], ["Al", 0.2448, 0.5739, 0.7929], ["Al", 0.5935, 0.9638, 0.5618], ["O", 0.2401, 0.8386, 0.713], ["O", 0.4539, 0.3185, 0.9708], ["Al", 0.3895, 0.0799, 0.5182], ["O", 0.1826, 0.4093, 0.6419], ["O", 0.729, 0.6692, 0.8944], ["Al", 0.2722, 0.037, 0.6118], ["O", 0.1266, 0.1189, 0.46], ["O", 0.4557, 0.965, 0.4855], ["Hf", 0.3773, 0.8824, 0.9089], ["Hf", 0.6563, 0.0732, 0.8929], ["Al", 0.7427, 0.1852, 0.7946], ["O", 0.7375, 0.2655, 0.7444], ["O", 0.2618, 0.4644, 0.9493], ["Al", 0.6414, 0.5803, 0.9309], ["O", 0.9276, 0.8303, 0.5732], ["O", 0.0316, 0.5802, 0.8931], ["O", 0.7513, 0.9586, 0.5502], ["O", 0.0482, 0.0493, 0.8562], ["Hf", 0.3878, 0.8058, 0.7582], ["Al", 0.0009, 0.1804, 0.8836], ["O", 0.9646, 0.9637, 0.4913], ["O", 0.0181, 0.3273, 0.5774], ["Al", 0.0262, 0.1207, 0.7639]]}, "definitions": "The barrier for holes is the channel's valence edge less the insulator's, and that for electrons is the insulator's conduction edge less the channel's. By our own rule, the glass's valence edge passes over one filled level for every 20 anions, which in oxides usually puts it 0.2 to 0.7 eV under the highest, and with nitrogen can put it further. Its conduction edge passes over up to as many empty levels that are spread over fewer than ten atoms.", "run_times": ["r²SCAN and HSE06 on the channel's crystal in our DFT code (8 atoms): 26 s on 16 vCPUs (Intel Xeon).", "melt, quench and vibrations of the glass with PET-MAD, 6 runs (117 atoms): 940 to 1,363 s each on 4 vCPUs (Intel Xeon).", "r²SCAN relaxation of the glass in our DFT code, 6 runs (117 atoms): 84 to 136 s each on 16 vCPUs (AMD EPYC).", "levels of the glass in our DFT code, once with HSE06 and twice with dielectric-dependent PBE0, 6 runs (117 atoms): 218 to 411 s each on 16 vCPUs (AMD EPYC).", "melt and quench of the insulator on the channel with PET-MAD, 10 runs (234 atoms): 643 to 3,903 s each on 16 vCPUs (AMD EPYC, Intel Xeon).", "r²SCAN relaxation of the stack in our DFT code, 10 runs (234 atoms): 98 to 256 s each on 16 vCPUs (AMD EPYC, Intel Xeon)."]}